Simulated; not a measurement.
{"material": "amorphous SiO₂/largely crystalline HfO₂ with an oxide layer of 75% Ge and 25% Zr", "family": "dipole layers between amorphous silica and largely crystalline hafnia", "design": {"dopant": "Zr", "codopant": "Ge", "share": 75}, "added_cations_1e14_per_cm2": {"Ge": 5.44, "Zr": 1.81}, "method": "Learned potentials made this structure. NEP89 quenched the two films, and PET-MAD relaxed them, and then, with every mass set to 25 u, melted the middle of the stack at 5000 K, held it at 3200 K for 4.5 ps, cooled it to 1400 K in 9 ps and then to 100 K, and relaxed it. r²SCAN at 500 eV (PAW, Γ point, dipole correction) then relaxed it for up to 12 steps, towards 0.12 eV/Å. Atoms tagged 0 stayed where the potentials put them, and those tagged 2 moved as one body. The undoped stacks' and crystalline oxides' values were calculated beforehand in the DFT code, with the same PAW files. A threshold shift is the vacuum step of a blank, which is the same stack with a layer of HfO₂, less this stack's.", "check_against_measurements": "This method missed its check: for six elements, differences between mean shifts were 0.32 V off, where 0.25 was allowed and predicting no change gives 0.44. That supports a large change's direction, and not its size. The other quantities are unchecked. No measured shift was compared for Ge. No measured shift was compared for Zr.", "limits": "There is no silicon channel, gate metal or fixed charge, and the layer was put at the interface by hand. The potentials have no explicit long-range electrostatics. PET-MAD's energies favour large dipoles more than r²SCAN's do, so it probably exaggerates differences between layers. The slab's free faces can set its gap. The melt's height is fixed by an assumed volume for each oxide, which the added thickness mostly repeats.", "note": "This is one small glass. Its step scatters from glass to glass by 0.6 to 1.2 V, depending on the layer, so only the mean of many is a prediction. A state's shares are as the DFT code divides it among the atoms, and another division would give other shares.", "zero_of_the_shifts": "The blank only adds HfO₂ to HfO₂, which should shift nothing, yet its vacuum step lies 0.26 ± 0.05 V from that of the stack with no layer, for an unknown cause. So the zero of these shifts is unsure by about that much, and those from the blank were mostly more negative than the measured ones. This layer's mean shift is negative from the blank and positive from the stack with no layer, so the calculation doesn't show which way it moves a threshold.", "threshold_shift_of_all_cells_V": {"mean": -0.076, "standard_error": 0.07, "cells": 124, "mean_from_the_stack_with_no_layer": 0.179}, "r2SCAN": {"vacuum_step_hafnia_less_silica_eV": -1.409, "slab_gap_eV": 3.998, "highest_filled_state_shares": {"Si": 0.03, "O": 0.96, "Hf": 0.0, "Ge": 0.0, "Zr": 0.01}, "lowest_empty_state_shares": {"Si": 0.01, "O": 0.5, "Hf": 0.27, "Ge": 0.16, "Zr": 0.06}, "threshold_shift_V": 0.788, "largest_force_left_eV_per_angstrom": 0.266, "dopants": {"Ge": {"effective_coordination_number": 4.23, "oxygen_bond_angstrom": 1.783, "share_of_its_oxygens_on_Si": 0.26, "share_of_its_oxygens_on_Hf": 0.52}, "Zr": {"effective_coordination_number": 5.17, "oxygen_bond_angstrom": 2.075, "share_of_its_oxygens_on_Si": 0.6, "share_of_its_oxygens_on_Hf": 0.1}}, "Si_O_Si_bridges": 41, "oxygens_on_one_Si": 14, "O_O_bonds": 0}, "structure_from_the_learned_potentials": {"cell_angstrom": [10.5, 10.5, 30.0], "elements": "Si O O Si Si O O O O Si O O O Si O Si O Si O O O O Si O Si Si Si Si O O Si O O O Si Si Si Si O O O O Si O O O Si O O O O O O O O Si O O O O O O O O O Si O Si O Si O Si O O O Hf O O Hf O Hf Hf Hf O O Hf Hf O Hf O O O Hf O Hf O O O O O Hf Hf O O Hf O Hf O O O O O O Hf Hf O O Hf O O O O O Hf O Hf O O O Hf O Hf O O O Hf Hf O O Hf O O O O O Ge O O O O Ge O O O O Zr Zr O O O O Ge Ge O Ge O O Ge", "tags": "011110101110101011011100011100110011010010000101001111111101111000100001212211212121211222211211112122212211112111122122121122222212211212112121111111111111111111111111", "positions_angstrom": [[6.169, 8.598, 8.879], [0.682, 10.219, 11.932], [9.959, 3.206, 10.051], [9.72, 9.996, 11.273], [7.714, 5.884, 11.963], [3.147, 6.063, 7.12], [6.2, 5.652, 11.345], [7.966, 6.501, 6.376], [5.371, 7.967, 10.142], [0.955, 0.234, 15.374], [6.09, 4.662, 13.993], [3.481, 0.656, 8.54], [5.712, 2.078, 14.154], [1.668, 5.991, 7.81], [5.436, 7.709, 12.673], [1.436, 3.488, 6.511], [7.693, 9.833, 17.502], [3.49, 9.613, 15.994], [7.749, 8.847, 9.07], [1.341, 1.591, 14.552], [5.112, 1.311, 10.538], [3.524, 6.342, 11.268], [9.06, 3.06, 6.856], [9.16, 4.525, 7.501], [2.323, 1.757, 8.727], [10.261, 4.085, 11.378], [4.99, 3.462, 13.779], [1.915, 6.484, 10.942], [2.502, 4.258, 5.498], [5.231, 5.897, 5.72], [8.812, 7.863, 9.76], [8.801, 4.712, 11.768], [0.892, 1.212, 9.249], [1.892, 6.64, 9.29], [5.074, 6.879, 11.346], [0.559, 2.984, 14.152], [6.396, 6.218, 6.864], [1.498, 9.073, 12.743], [6.425, 4.864, 7.801], [9.197, 1.808, 7.89], [0.334, 8.604, 18.87], [5.918, 7.503, 7.72], [6.14, 3.351, 7.224], [2.119, 2.193, 7.175], [5.834, 2.175, 8.294], [2.951, 2.691, 9.994], [3.899, 4.96, 6.147], [3.114, 9.119, 12.629], [10.445, 3.09, 5.916], [4.702, 3.563, 6.475], [2.146, 3.427, 17.136], [3.303, 1.232, 12.311], [0.929, 5.203, 11.185], [0.31, 3.113, 12.563], [3.768, 3.715, 14.809], [3.959, 2.26, 11.233], [4.514, 3.456, 12.195], [9.129, 0.75, 10.424], [7.493, 2.953, 6.342], [1.339, 4.277, 14.752], [8.169, 7.204, 11.086], [10.023, 8.802, 10.199], [9.616, 2.917, 14.859], [9.209, 6.753, 8.708], [0.376, 6.528, 6.889], [5.028, 0.92, 8.958], [8.637, 9.583, 12.391], [9.854, 1.72, 9.372], [5.696, 10.062, 8.458], [9.309, 6.097, 7.259], [1.32, 4.409, 7.871], [2.596, 4.244, 15.794], [7.331, 10.129, 22.684], [8.618, 7.186, 17.434], [2.077, 2.394, 24.45], [5.581, 3.765, 22.975], [2.144, 8.746, 20.857], [3.225, 8.074, 15.661], [3.833, 6.349, 24.078], [6.981, 1.612, 18.607], [2.081, 3.764, 22.977], [5.804, 10.238, 18.789], [9.08, 9.016, 22.977], [5.561, 3.542, 20.935], [5.584, 5.204, 24.501], [7.468, 2.382, 20.409], [0.207, 7.155, 20.259], [7.33, 7.604, 22.493], [0.333, 6.35, 24.078], [0.328, 7.602, 22.493], [9.081, 7.645, 24.451], [5.308, 8.708, 20.792], [2.013, 9.935, 19.228], [5.583, 10.454, 24.5], [2.186, 4.781, 18.646], [0.387, 0.666, 18.854], [3.271, 8.196, 18.594], [9.19, 3.47, 20.833], [2.078, 7.644, 24.453], [6.128, 7.863, 18.339], [2.08, 9.014, 22.979], [7.333, 6.35, 24.077], [3.826, 7.602, 22.494], [6.112, 6.777, 16.043], [0.331, 1.101, 24.075], [0.331, 10.128, 22.687], [0.306, 2.092, 20.328], [4.113, 5.726, 18.847], [2.044, 0.961, 20.707], [8.28, 4.889, 16.207], [0.327, 2.352, 22.491], [7.132, 4.226, 18.957], [2.101, 10.321, 16.558], [8.91, 5.223, 18.107], [7.207, 7.652, 20.382], [9.081, 10.454, 24.501], [3.824, 2.352, 22.492], [4.278, 7.177, 17.103], [0.333, 4.88, 22.688], [2.082, 10.453, 24.501], [1.99, 3.429, 20.153], [5.578, 2.395, 24.446], [4.646, 3.185, 18.762], [3.781, 7.334, 20.391], [2.084, 5.202, 24.502], [3.831, 1.101, 24.076], [9.078, 2.395, 24.447], [3.831, 4.879, 22.687], [5.579, 7.645, 24.449], [9.081, 3.766, 22.975], [9.571, 3.121, 17.871], [7.332, 1.102, 24.074], [3.83, 10.128, 22.687], [0.365, 5.609, 18.561], [5.184, 1.274, 16.899], [5.58, 9.016, 22.976], [3.926, 1.9, 20.363], [7.326, 2.354, 22.49], [5.718, 6.181, 20.574], [9.202, 9.91, 19.084], [9.082, 5.204, 24.501], [9.26, 8.648, 20.84], [7.332, 4.881, 22.685], [5.681, 1.013, 20.584], [7.357, 9.578, 19.872], [6.04, 2.683, 17.49], [4.882, 9.41, 16.863], [2.045, 6.188, 20.388], [8.776, 6.319, 19.942], [3.811, 0.352, 19.011], [7.292, 8.146, 16.866], [5.9, 10.217, 13.205], [1.028, 9.454, 14.315], [7.802, 6.549, 13.448], [2.975, 5.65, 16.572], [7.191, 8.484, 13.238], [6.201, 0.546, 15.314], [10.074, 0.573, 16.197], [7.516, 1.968, 16.178], [3.986, 0.109, 14.807], [7.19, 9.026, 15.212], [6.718, 5.148, 15.551], [4.175, 10.414, 13.037], [5.705, 4.192, 16.673], [9.254, 2.204, 16.404], [1.282, 7.617, 11.985], [9.0, 1.0, 20.401], [5.493, 4.708, 19.562]]}, "structure_after_r2SCAN": {"cell_angstrom": [10.5, 10.5, 30.0], "elements": "Si O O Si Si O O O O Si O O O Si O Si O Si O O O O Si O Si Si Si Si O O Si O O O Si Si Si Si O O O O Si O O O Si O O O O O O O O Si O O O O O O O O O Si O Si O Si O Si O O O Hf O O Hf O Hf Hf Hf O O Hf Hf O Hf O O O Hf O Hf O O O O O Hf Hf O O Hf O Hf O O O O O O Hf Hf O O Hf O O O O O Hf O Hf O O O Hf O Hf O O O Hf Hf O O Hf O O O O O Ge O O O O Ge O O O O Zr Zr O O O O Ge Ge O Ge O O Ge", "tags": "011110101110101011011100011100110011010010000101001111111101111000100001212211212121211222211211112122212211112111122122121122222212211212112121111111111111111111111111", "positions_angstrom": [[6.169, 8.598, 8.879], [0.751, 10.219, 11.791], [9.947, 3.231, 9.948], [9.75, 9.997, 11.24], [7.714, 5.816, 11.917], [3.147, 6.063, 7.12], [6.238, 5.595, 11.223], [7.966, 6.501, 6.376], [5.395, 7.959, 10.155], [1.024, 0.123, 15.143], [6.252, 4.465, 13.826], [3.481, 0.656, 8.54], [5.698, 1.919, 13.696], [1.668, 5.991, 7.81], [5.453, 7.538, 12.675], [1.436, 3.488, 6.511], [7.596, 9.724, 17.34], [3.535, 9.533, 15.708], [7.749, 8.847, 9.07], [1.37, 1.507, 14.371], [5.103, 1.314, 10.53], [3.553, 6.253, 11.21], [9.06, 3.06, 6.856], [9.16, 4.525, 7.501], [2.323, 1.757, 8.727], [10.274, 4.045, 11.297], [5.056, 3.371, 13.577], [1.95, 6.407, 10.911], [2.502, 4.258, 5.498], [5.231, 5.897, 5.72], [8.803, 7.858, 9.761], [8.841, 4.708, 11.688], [0.892, 1.212, 9.249], [1.892, 6.64, 9.29], [5.089, 6.805, 11.304], [0.595, 2.894, 13.977], [6.396, 6.218, 6.864], [1.594, 9.041, 12.525], [6.425, 4.864, 7.801], [9.197, 1.808, 7.89], [0.354, 8.397, 18.468], [5.918, 7.503, 7.72], [6.14, 3.351, 7.224], [2.119, 2.193, 7.175], [5.834, 2.175, 8.294], [2.957, 2.752, 9.907], [3.899, 4.96, 6.147], [3.184, 9.133, 12.201], [10.445, 3.09, 5.916], [4.702, 3.563, 6.475], [2.061, 3.293, 16.797], [3.263, 1.282, 12.201], [0.983, 5.117, 11.156], [0.231, 2.964, 12.412], [3.908, 3.636, 14.678], [3.936, 2.312, 11.149], [4.485, 3.542, 12.042], [9.129, 0.754, 10.42], [7.493, 2.953, 6.342], [1.472, 4.203, 14.365], [8.159, 7.218, 11.118], [10.02, 8.789, 10.173], [9.732, 2.95, 14.826], [9.209, 6.753, 8.708], [0.376, 6.528, 6.889], [5.028, 0.92, 8.958], [8.723, 9.574, 12.396], [9.854, 1.72, 9.372], [5.696, 10.062, 8.458], [9.309, 6.097, 7.259], [1.32, 4.409, 7.871], [2.618, 4.126, 15.51], [7.286, 9.948, 22.308], [8.314, 7.159, 17.784], [2.032, 2.212, 24.073], [5.536, 3.583, 22.598], [2.075, 8.549, 20.476], [3.288, 7.99, 15.357], [3.788, 6.167, 23.701], [6.625, 1.569, 18.188], [2.036, 3.582, 22.6], [5.71, 9.939, 18.712], [9.035, 8.834, 22.601], [5.428, 3.372, 20.566], [5.539, 5.022, 24.124], [7.371, 2.2, 20.002], [0.281, 6.993, 19.932], [7.284, 7.422, 22.116], [0.288, 6.169, 23.701], [0.283, 7.421, 22.116], [9.036, 7.463, 24.074], [5.183, 8.661, 20.398], [1.965, 9.775, 18.834], [5.538, 10.272, 24.124], [2.222, 4.592, 18.359], [0.318, 0.451, 18.51], [3.231, 8.081, 18.222], [9.148, 3.276, 20.443], [2.033, 7.462, 24.076], [5.921, 7.771, 18.086], [2.035, 8.833, 22.602], [7.288, 6.168, 23.7], [3.781, 7.421, 22.117], [6.137, 6.696, 15.819], [0.286, 0.919, 23.698], [0.286, 9.946, 22.31], [0.205, 1.905, 19.943], [4.118, 5.632, 18.548], [1.971, 0.766, 20.346], [8.396, 5.05, 16.108], [0.282, 2.17, 22.114], [7.114, 4.154, 18.841], [2.145, 10.199, 16.34], [8.934, 4.93, 18.026], [7.317, 7.348, 19.929], [9.036, 10.272, 24.124], [3.779, 2.17, 22.115], [4.243, 7.039, 16.784], [0.288, 4.698, 22.311], [2.037, 10.271, 24.125], [1.948, 3.229, 19.847], [5.533, 2.213, 24.07], [4.385, 3.166, 18.436], [3.768, 7.214, 20.036], [2.039, 5.02, 24.126], [3.786, 0.919, 23.699], [9.033, 2.213, 24.07], [3.786, 4.697, 22.311], [5.534, 7.463, 24.072], [9.036, 3.584, 22.598], [9.459, 2.836, 17.705], [7.287, 0.92, 23.697], [3.785, 9.946, 22.311], [0.382, 5.397, 18.265], [4.851, 1.474, 16.19], [5.535, 8.834, 22.6], [3.809, 1.736, 20.036], [7.282, 2.173, 22.114], [5.695, 6.074, 20.317], [9.168, 9.645, 18.753], [9.037, 5.022, 24.124], [9.317, 8.456, 20.468], [7.287, 4.699, 22.308], [5.625, 0.866, 20.304], [7.354, 9.309, 19.679], [5.601, 2.617, 17.186], [4.943, 9.453, 16.556], [2.089, 5.984, 20.07], [8.926, 6.027, 19.862], [3.777, 0.253, 18.654], [7.182, 8.06, 16.708], [5.93, 10.076, 12.936], [1.174, 9.358, 14.103], [7.798, 6.421, 13.437], [2.965, 5.516, 16.315], [7.229, 8.406, 13.097], [6.164, 0.483, 15.028], [10.106, 0.372, 15.914], [7.617, 1.617, 15.73], [3.918, -0.027, 14.465], [7.233, 8.9, 15.049], [6.868, 5.123, 15.317], [4.221, 10.413, 12.728], [5.871, 4.204, 16.522], [9.259, 1.954, 16.166], [1.308, 7.551, 11.91], [8.872, 0.833, 19.936], [5.454, 4.621, 19.298]]}, "run_times": ["melt and quench of 2 cells with the learned potential PET-MAD, 64 runs (168 atoms): 2,061 to 5,232 s each on 4 vCPUs (AMD EPYC, Intel Xeon).", "r²SCAN relaxation, 128 runs (168 atoms): 105 to 713 s each on 16 vCPUs (AMD EPYC, Intel Xeon).", "HSE06 single point, 3 runs (168 atoms): 410 to 518 s each on 16 vCPUs (AMD EPYC)."]}